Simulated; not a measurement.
{"formula": "NaBa3Nd3Si6O20", "space_group": "Ama2", "property": "band gap", "method": {"name": "HSE06, without phonons or spin–orbit coupling", "program": "our DFT code"}, "notes": ["Real 4f levels can lie within the gap, and absorb light below it.", "Coordinates of k are in the reciprocal axes of the conventional cell.", "The remaining notes are on the crystal's structure and ground state.", "Nd is calculated as trivalent, with its 4f electrons held in the core, so their moment and levels are left out. Its PAW file is pslibrary's, regenerated with an added f projector that was set by agreement with VASP."], "structure": {"cell": {"a": 14.87, "b": 24.252, "c": 5.594}, "sites": [["Na", "4b", 0.25, 0.1119, -0.0028], ["Ba", "4b", 0.25, 0.4162, 0.0746], ["Ba", "8c", 0.1135, 0.2564, 0.0749], ["Nd", "4a", 0, 0, 0.6525], ["Nd", "8c", 0.0317, 0.3887, 0.6454], ["Si", "4b", 0.25, 0.1885, 0.5482], ["Si", "4b", 0.25, 0.3176, 0.6085], ["Si", "8c", 0.0577, 0.1527, 0.6077], ["Si", "8c", 0.1417, 0.4991, 0.5851], ["O", "4b", 0.25, 0.0156, 0.0885], ["O", "4b", 0.25, 0.1895, 0.2647], ["O", "4b", 0.25, 0.2497, 0.6779], ["O", "4b", 0.25, 0.3224, 0.322], ["O", "8c", 0.0044, 0.1751, 0.8404], ["O", "8c", 0.0305, 0.091, 0.5269], ["O", "8c", 0.0334, 0.1904, 0.3771], ["O", "8c", 0.0851, 0.0523, -0.0013], ["O", "8c", 0.1112, 0.4733, 0.8398], ["O", "8c", 0.1214, 0.4511, 0.386], ["O", "8c", 0.163, 0.3421, 0.7488], ["O", "8c", 0.1657, 0.1564, 0.6758]], "relaxed_in": "r²SCAN", "starting_structure": "a calculated one from the Materials Project"}, "values": {"band_gap_eV": 6.3, "gap_type": "indirect", "valence_top_at": "zone-boundary point k = (0.5, 0.5, 0.5)", "conduction_bottom_at": "Γ", "least_direct_gap_eV": 6.4, "least_direct_gap_at": "Γ"}, "ground_state": {"method": "r²SCAN", "program": "our DFT code", "energy_above_hull_meV_per_atom": 1, "band_gap_eV": 5.24, "magnetic_order_without_4f_moments": "none"}, "notes_on_the_results": {"on_the_method": {"known_error": "In our tests on 19 crystals other than halides to which it gave over 6 eV, HSE06 missed the measured gap, mostly an edge of absorption, by 0.65 eV on average, and was usually too narrow."}}, "run_times": {"this_property": ["Our DFT code, HSE06 single point with band energies (66 atoms, 6 k-points, bands at 5 k-points): 9.4 min on 32 vCPUs (AMD EPYC)."]}}